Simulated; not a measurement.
{"formula": "CuTiS2", "space_group": "R3m", "property": "band gap", "method": {"name": "HSE06, without phonons or spin–orbit coupling", "program": "our DFT code", "known_error": "In our tests HSE06 left no gap in two magnets that are measured to have one of about 1 eV or more."}, "notes": ["The calculation keeps the crystal's symmetry, so it could miss a gap that needs orbitals or charges to order, or atoms to pair.", "The remaining notes are on the crystal's structure and ground state.", "Without a U, r²SCAN can turn an insulating sulfide or selenide with moments into a metal, as r²SCAN did GaV₄S₈ in our tests, though most such metals had no gap in HSE06 either.", "r²SCAN can give a metal moments that are too large, or that the real one lacks, and can choose the wrong order."], "values": {"band_gap_eV": 0.0, "sizes_of_the_largest_moments_within_atomic_spheres_μB": {"Ti": 0.68}}, "structure": {"cell": {"a": 3.416, "c": 19.369}, "sites": [["Cu", "3a", 0, 0, 0], ["Ti", "3a", 0, 0, 0.1452], ["S", "3a", 0, 0, 0.7311], ["S", "3a", 0, 0, 0.887]], "relaxed_in": "r²SCAN", "starting_structure": "a calculated one from the Alexandria database"}, "ground_state": {"method": "r²SCAN", "program": "our DFT code", "energy_above_hull_meV_per_atom": 86, "band_gap_eV": 0.0, "magnetic_order": "ferromagnetic"}, "repeats": [{"of": "relaxation and ground state", "report": ["VASP relaxed CuTiS₂ again in r²SCAN, from our DFT code's structure but with its own starting spins, with VASP's own PAW files and energies of the elements. Our DFT code's values are in brackets.", "It has space group R3m, with a = 3.417 Å (3.416 Å), c = 19.365 Å (19.369 Å), and no atom shifted by more than 0.001 Å within the cell.", "Formation energy: −1.110 eV per atom (−1.104).", "Volume: 16.31 Å³ per atom (16.31).", "Gap in HSE06: 0.00 eV (0.00).", "Gap in r²SCAN: 0.00 eV (0.00).", "Net moment: 0.84 μB per formula unit (0.83).", "Largest site moment: 0.58 μB (0.57).", "Magnetism: undecided, since the lowest states are too close to rank with confidence. One has opposed spins and no net moment, and the results here are for another, which is ferromagnetic, with a net moment of 0.84 μB per formula unit (μ₀M = 0.150 T). The moments within atomic spheres, whose radii are about 0.4 of each atom's shortest bond and so grow with it, are Ti 0.58 μB.", "This is the lowest state found from eight collinear starts. On the structure relaxed from parallel spins, rougher runs with fewer k-points give the states these energies in meV per Ti, by the share of Ti–Ti pairs that are opposed: parallel, 0; none at 3.42 Å, none at 5.92 Å and all at 6.75 Å, +4.3; 1/3 at 3.42 Å, 2/3 at 5.92 Å and 1/6 at 6.75 Å (0.2 to 0.6 μB on Ti), +8.9; 2/3 at 3.42 Å, 1/3 at 5.92 Å and 1/3 at 6.75 Å (0.2 μB on Ti), +42. With the full k-points, and relaxed only where that promised a gain, the best other state lies 5.7 meV per Ti higher. The list leaves out further states, from +43 up."], "run_times": {"this_calculation": ["The learned potential PET-OMat, finite-difference Hessian to precondition DFT's relaxation, 3 runs: from 10 s (4 atoms) to 14 s (16 atoms) on 4 vCPUs (AMD EPYC), summing to 37 s.", "Our DFT code, HSE06 single point with band energies (4 atoms, 49 k-points, bands at 4 k-points, spin-polarised): 35 s on 16 vCPUs (Intel Xeon)."]}}, {"of": "a hybrid functional", "report": ["VASP repeated HSE06 on the ground state's structure, at the same band edges, and found no gap. It isn't counted as a half-metal in HSE06: the minority spin has a gap of 1.42 eV, but the Fermi level lies at or beyond its upper edge.", "Moments in HSE06: Ti 0.69 (0.57 before) μB, with a net moment of 1.00 μB per formula unit. This run's coarser k-mesh can itself move a metal's moments by about 0.05 μB."], "run_times": {"this_calculation": ["Our DFT code, HSE06 single point with band energies (4 atoms, 49 k-points, bands at 4 k-points, spin-polarised): 35 s on 16 vCPUs (Intel Xeon)."]}}], "notes_on_the_results": {"notes": ["It isn't counted as a half-metal in HSE06: the minority spin has a gap of 1.42 eV, but the Fermi level lies at or beyond its upper edge."]}, "run_times": {"this_property": ["Our DFT code, HSE06 single point with band energies, 2 runs (4 atoms, 256 k-points, bands at 2 k-points, spin-polarised): 35 to 47 s each on 16 vCPUs (AMD EPYC).", "Our DFT code, PBEsol+U single point, 2 runs (4 atoms, 49 k-points, spin-polarised): 5 s each on 4 vCPUs (AMD EPYC).", "Our DFT code, PBEsol+U search for the lowest filling of the orbitals (4 atoms, 49 k-points, spin-polarised, light settings): 8 s on 4 vCPUs (AMD EPYC).", "Together these used 23 vCPU-minutes."]}}